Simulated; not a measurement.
{"formula": "VP4", "space_group": "C2/c", "property": "magnetic ordering temperature, exchange couplings and magnons", "method": {"name": "r²SCAN linear response, with a classical Monte Carlo", "program": "The DFT code and UppASD 6.0.2", "known_error": "On insulators it came within a fifth of the measured ordering temperature for 10 of 16 in our first test, but within a quarter for only 3 of 11 in a second, where it gave 0.5 to 5 times the measured one."}, "notes": ["These values belong to the calculated collinear order, which may well not be the real one, and another order would have others.", "The spins are turned slightly, with all the electrons free to relax, and the energy is mapped on E = −Σ J e·e over pairs of unit vectors, so a positive J favours parallel spins.", "The response is on a k-mesh of 96 points, with 212 empty bands and a smearing of 0.05 eV.", "The model leaves out anisotropy, which can hold a collinear order against a small gain.", "The Curie–Weiss temperature is much rougher than an ordering temperature, and can have the wrong sign where couplings compete.", "A coupling's neighbours are the number of such pairs that an atom of its first site has, on average.", "With the same couplings, quantum spins S would have mean-field and Curie–Weiss temperatures (S + 1)/S times as large as these classical ones.", "The remaining notes are on the crystal's structure and ground state.", "r²SCAN can choose the wrong magnetic order, or give one to a crystal that really has none."], "caution": "Some of these results are doubtful; see the notes after them.", "structure": {"cell": {"a": 5.308, "b": 11.088, "c": 6.073, "beta": 112.02}, "sites": [["V", "4e", 0, 0.0677, 0.25], ["P", "8f", 0.2227, 0.4111, 0.3227], ["P", "8f", 0.223, 0.2705, 0.8136]], "relaxed_in": "r²SCAN", "starting_structure": "a measured one from the Crystallography Open Database"}, "values": {"neel_temperature_K": null, "mean_field_temperature_K": null, "curie_weiss_temperature_K": -1040, "model_keeps_the_order": false, "magnon_bandwidth_meV": null, "mean_spins_with_what_they_induce_μB": {"V": 1.93}, "chief_couplings": [{"pair": "V–V", "distance_Å": 3.39, "neighbours": 2, "spins": "opposed", "J_meV": -104.4}, {"pair": "V–V", "distance_Å": 5.25, "neighbours": 2, "spins": "opposed", "J_meV": -4.6}, {"pair": "V–V", "distance_Å": 5.31, "neighbours": 2, "spins": "parallel", "J_meV": -8.5}, {"pair": "V–V", "distance_Å": 6.15, "neighbours": 4, "spins": "opposed", "J_meV": -7.1}, {"pair": "V–V", "distance_Å": 6.22, "neighbours": 2, "spins": "parallel", "J_meV": -3.1}]}, "ground_state": {"method": "r²SCAN", "program": "dft", "energy_above_hull_meV_per_atom": 0, "magnetic_order": "antiferromagnetic"}, "notes_on_the_results": {"notes": ["In this calculation it is an insulator.", "All of one atom's couplings add up to: V +231 meV. In such a sum each counts as positive where it favours this order. The model fades them out between 7 and 14 Å, and each sum is of the faded ones, though the chief couplings are given whole. In the model, parallel spins lie 250 meV per spin above this order, with the structure held.", "Cooled in UppASD, the model ends in a spiral or canted state, 2.5 meV per spin below this order. That gain is 2.1% of the cooled state's energy. In that state the V–V pairs at 5.25 Å that are opposed in this order have a mean cosine of +0.22, and the V–V pairs at 5.31 Å that are parallel in this order have a mean cosine of −0.22.", "In a classical Monte Carlo (UppASD) the cooled state orders at 325 K, against 911 K in mean field. Since that state isn't the collinear order that was calculated, neither of its temperatures is given as a value. Couplings from small turns may not hold so far from the calculated order, so they suggest only that turning some spins would lower it.", "The remaining notes are on the crystal's structure and ground state.", "Calculated moments can open a gap as narrow as this crystal's in one that is really a metal, as r²SCAN's do in TaSe₂, though a real gap may also be wider."]}, "run_times": {"this_property": ["r²SCAN single point (20 atoms, 48 k-points, spin-polarised, light settings): 33 s on 16 vCPUs (Intel Xeon).", "r²SCAN single point with exchange couplings (20 atoms, 96 k-points, spin-polarised): 12 min on 16 vCPUs (Intel Xeon).", "UppASD, classical Heisenberg Monte Carlo temperature scan with the model's ground state (4 spins and 268 couplings per cell, supercells of some thousands of spins): 41 s on 16 vCPUs (AMD EPYC).", "Together these used 3.6 vCPU-hours."]}}